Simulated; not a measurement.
{"formula": "LaMgAg", "space_group": "P-6m2", "property": "orbital make-up of the electronic states", "method": {"name": "r²SCAN, with Löwdin's projections of the states", "program": "our DFT code", "known_error": "In our tests on 61 crystals, our DFT code and VASP agreed within 0.05 eV on a centre and 1 point on a share nine times in ten, but another choice of orbitals often changes a share by 10 to 60% of itself, and typically moves a centre by 0.1 eV, or by 0.3 for an early metal's d and 0.7 for a metal's p."}, "notes": ["Our DFT code projects the states on free atoms' orbitals, made orthogonal by Löwdin's method, and our own script averages over energy, so counts and shares are approximate.", "A shell's centre is the mean energy of the middle 80% of its filled states, over all its element's atoms, and its marks are the means around their 10% and 90% points. Its count includes its share of the bonds, so a formally empty shell has one too.", "Energies are from the Fermi level, and states are counted down to −12 eV, or −17 for La 5d. A shell may have gaps between its marks, so its centre is a mean and needn't be a level. Weight in a distant band can pull a mark far out, and the centre too.", "Densities of states are of both spins, and are converged to about 5%, except beside narrow peaks and in dips. Those at the Fermi level are averaged over about 0.1 eV, so beside a steep edge they take in its tail.", "The rest of the states lies in shells that aren't named, such as most elements' outer s, or in no orbital, as between the atoms. Most metals' empty p shells aren't projected on, so their neighbours' counts and shares take in part of that weight.", "The d shell of La is wide enough to take in part of the neighbours' states, so its weight in the filled states and at the Fermi level can be too high.", "The f shell of La is empty in the free atom, so its count is mixed in from other states, and its weight in the filled states and at the Fermi level depends much on the projection."], "structure": {"cell": {"a": 5.032, "c": 3.54}, "sites": [["La", "1a", 0, 0, 0], ["Mg", "1d", "1/3", "2/3", 0.5], ["Ag", "1f", "2/3", "1/3", 0.5]], "relaxed_in": "r²SCAN", "starting_structure": "a calculated one from the Alexandria database"}, "values": {"filled_shells": {"La 5d": {"electrons_per_atom": 2.7, "centre_eV": -1.41, "lower_mark_eV": -4.2, "upper_mark_eV": -0.2}, "La 4f": {"electrons_per_atom": 0.1, "centre_eV": -1.04, "lower_mark_eV": -4.4, "upper_mark_eV": -0.1}, "Ag 4d": {"electrons_per_atom": 9.8, "centre_eV": -4.89, "lower_mark_eV": -5.2, "upper_mark_eV": -4.5}}, "states_at_the_fermi_level_per_eV_per_atom": 0.6, "mean_states_per_eV_per_atom_in_ranges_from_the_fermi_level": {"−1.5 to 0 eV": 0.59, "−0.3 to 0 eV": 0.82, "0 to 0.3 eV": 0.68, "0 to 1.5 eV": 0.8}, "shares_at_the_fermi_level_percent": {"La 5d": 62, "La 4f": 6, "Ag 4d": 2, "the rest": 30}, "states_at_the_fermi_level_per_eV_per_atom_of_its_element": {"La 5d": 1.12, "La 4f": 0.12, "Ag 4d": 0.036}}, "ground_state": {"method": "r²SCAN", "program": "our DFT code", "energy_above_hull_meV_per_atom": 78, "magnetic_order": "none"}, "notes_on_the_results": {"notes": ["Within 1.5 eV of the Fermi level the density of states, per eV and atom and averaged over about 0.1 eV, is highest (1.07) at +0.70 eV. It stays above half of that from +0.08 to +0.88 eV. Within 1.5 eV of the Fermi level it is lowest (0.28) at −0.95 eV.", "The remaining notes are on the crystal's structure and ground state.", "The crystal lies 78 meV per atom above another structure of this formula, one from the Materials Project in space group P-62m."]}, "run_times": {"this_property": ["Our DFT code, r²SCAN single point with density of states (3 atoms, 640 k-points, 4,275-point k-mesh for the density of states): 31 s on 4 vCPUs (Intel Xeon)."]}}